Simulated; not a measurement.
{"material": "amorphous Fe₄₄P₂₅Co₁₇Si₁₄", "nominal_atomic_percent": {"Co": 17.0, "Fe": 44.0, "P": 25.0, "Si": 14.0}, "how_its_cells_were_made": "The learned potential PET-OMat-S 1.0 cooled 4 melts of about 100 atoms (starting temperature 1500 to 1800 K) at 17 to 19 K/ps, with its pressure corrected to DFT's, to 45% of their starting temperature, and then to 300 K in a few ps. VASP, in r²SCAN at one k-point, with collinear spin from a ferromagnetic start, then relaxed each glass's atoms and volume at 0 K. So fast a quench leaves more disorder than a real glass has, and the composition may really crystallise or unmix.", "cell": "Number 4 of 4. One cell's values scatter about the glass's.", "atoms_in_the_cell": {"Co": 17, "Fe": 44, "P": 25, "Si": 14}, "structure": {"method": "A learned potential's quench, relaxed in r²SCAN by VASP.", "cubic_cell_side_angstrom": 10.515, "positions_angstrom": {"Co": [[1.09, 2.63, 5.53], [9.58, 4.57, 2.16], [8.15, 2.25, 1.45], [2.38, 10.04, 8.47], [0.87, 10.31, 0.12], [5.95, 8.6, 7.72], [2.93, 6.84, 0.42], [4.64, 0.11, 4.94], [5.78, 4.47, 7.11], [2.26, 2.2, 3.15], [0.93, 6.26, 1.87], [6.38, 9.59, 3.51], [1.72, 5.84, 8.12], [4.35, 1.35, 9.44], [9.58, 10.07, 1.91], [6.81, 5.71, 0.01], [6.95, 10.47, 6.12]], "Fe": [[4.73, 6.62, 6.36], [3.97, 5.7, 4.25], [1.07, 7.99, 9.57], [9.41, 9.86, 5.93], [8.36, 2.35, 9.32], [2.04, 8.71, 2.0], [0.41, 1.62, 8.56], [9.34, 6.3, 0.21], [0.81, 5.26, 5.72], [2.37, 10.2, 3.99], [8.28, 0.93, 3.88], [6.5, 0.75, 8.27], [6.4, 7.09, 3.9], [9.43, 3.1, 6.98], [7.21, 6.53, 6.33], [10.34, 2.15, 2.98], [5.44, 9.96, 0.75], [9.31, 8.83, 10.03], [9.24, 7.38, 2.76], [8.18, 4.95, 8.38], [1.34, 0.35, 6.43], [8.03, 5.28, 4.09], [5.05, 7.68, 1.88], [5.22, 7.75, 9.9], [3.26, 4.23, 6.62], [9.49, 7.31, 5.38], [4.86, 3.57, 0.23], [0.09, 2.34, 0.41], [3.27, 8.76, 6.26], [5.19, 2.06, 6.62], [3.1, 0.47, 1.33], [1.58, 7.37, 4.32], [4.03, 8.16, 4.02], [0.98, 8.05, 6.97], [4.74, 3.02, 3.97], [7.37, 8.23, 1.13], [10.3, 4.25, 9.29], [5.71, 5.12, 2.46], [7.33, 3.17, 5.28], [2.28, 3.69, 9.64], [7.87, 7.42, 8.9], [2.74, 1.96, 7.63], [3.14, 4.51, 2.07], [4.18, 5.55, 8.92]], "P": [[0.02, 8.22, 1.18], [8.07, 8.48, 6.92], [6.17, 6.23, 8.31], [3.96, 2.36, 1.84], [2.91, 6.73, 2.62], [4.42, 3.36, 8.48], [2.21, 1.33, 9.92], [1.12, 5.8, 10.23], [8.43, 4.13, 0.11], [6.25, 1.4, 4.53], [2.55, 6.52, 6.12], [0.73, 9.2, 5.04], [9.02, 5.12, 6.16], [8.45, 3.2, 3.39], [4.68, 5.69, 0.59], [10.43, 5.79, 3.83], [7.23, 2.95, 7.55], [1.1, 0.43, 2.32], [7.66, 6.06, 2.0], [6.14, 3.04, 2.01], [4.33, 9.97, 2.78], [5.94, 4.93, 4.94], [9.76, 1.58, 5.37], [1.09, 3.76, 1.84], [8.59, 9.23, 3.84]], "Si": [[4.44, 10.47, 7.38], [5.71, 8.63, 5.54], [6.41, 1.6, 10.49], [2.33, 4.08, 4.34], [0.01, 9.75, 8.3], [7.03, 9.44, 9.59], [10.01, 6.68, 8.32], [9.2, 0.53, 10.27], [3.26, 9.13, 10.44], [7.39, 0.13, 1.78], [8.81, 0.91, 7.51], [3.1, 1.69, 5.27], [1.09, 3.71, 7.49], [3.23, 7.74, 8.42]]}}, "density": {"method": "The volume that VASP's r²SCAN gave after the learned potential's quench.", "known_error": "Against 31 measured amorphous metals it was 3% high on average, and its root-mean-square error in a change was 9%.", "g_per_cm3": 6.61}}